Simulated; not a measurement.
{"material": "P6₃/mmc Mo₂GaC(0001) on Fm-3m ZrB₁₂(111)", "family": "joints between two conductors", "design": {"substrate": "ZrB12", "film": "Mo2GaC", "fit": 1}, "method": "One abrupt interface between two stoichiometric slabs in vacuum, at 0 K, with the film strained to the substrate. Indices are on the axes of each space group's standard setting. Each crystal was relaxed beforehand in r²SCAN+rVV10 in VASP. The learned potential PET-MAD ranked its faces and endings, and with D3 chose the arrangement, and but for magnetic metals and some other magnets set the film's thinning and inner displacements and each slab's far face, which DFT holds as they are. r²SCAN+rVV10 in our DFT code (PAW, 480 eV, dipole correction) relaxed up to 6 Å on each side of the interface, and the same atoms of each slab alone, for up to three pairs of endings. The values are those of the pair with the highest work of separation less the cost of its two cuts, which is the potential's less what the bare slabs gain in DFT.", "check_against_measurements": {"summary": "The works were compared with published values for 30 pairs. The 6 pairs of solid elements, whose values rest on estimated surface energies, were 0.27 J/m² off (root mean square), but the 24 of a metal on a carbide, nitride or boride, mostly measured as liquid drops and then raised by 28% (the median by which the solid metals' calculated surface energies exceed their liquids' measured surface tensions), were 1.3 J/m² too high on average, and their differences hardly beat predicting none (1.15 against 1.26 J/m²). The work functions of 41 faces, nearly all of elements, were 0.31 eV off, and 0.11 eV too low on average. Works between other compounds, and the distance, are unchecked. About a fifth of the library was added after this comparison: most of its magnets, ordered alloys and semimetals, every crystal of over 24 atoms, and those with Pr, Nd or a noble gas.", "properties": {"work of separation": {"bar": "missed, with an error in a change of 1.18 J/m², against a bar of 0.45 and 1.44 for predicting no change", "least_change_taken_as_resolved": "1.45 J/m²"}, "contact potential": {"bar": "missed, with an error in a change of 0.41 eV, against a bar of 0.30 and 0.82 for predicting no change", "least_change_taken_as_resolved": "0.45 eV"}}}, "warnings": ["Nothing tests how far the two crystals would react in time, or whether this interface could be grown. Other faces, endings or oxygen contents can give very different values."], "substrate": {"formula": "ZrB12", "space_group": "Fm-3m", "lattice_lengths_A": [7.388, 7.388, 7.388], "face": "(111)", "cells_in_the_ending": 1, "outer_planes_before_relaxing": "B₆, B₃ at 1.4 Å, Zr at 2.1 Å, B₃ at 2.8 Å", "on_the_relaxed_bare_face": "each element's outermost atom lies at a depth of 0.0 Å for B and 2.4 Å for Zr", "bare_work_function_eV": 6.09}, "film": {"formula": "Mo2GaC", "space_group": "P6_3/mmc", "lattice_lengths_A": [3.046, 3.046, 13.104], "face": "(0001)", "cells_in_the_ending": 1, "outer_planes_before_relaxing": "Mo, C at 1.2 Å, Mo at 2.3 Å", "on_the_relaxed_bare_face": "each element's outermost atom lies at a depth of 0.0 Å for Mo, 1.1 Å for C and 4.4 Å for Ga", "note": "The lattice lengths are the unstrained crystal's, and the bare levels the strained film's.", "bare_work_function_eV": 4.78}, "fit": "3 cells of Mo₂GaC(0001) on 1 of ZrB₁₂(111), with [01-10] along [10-1], in 23.6 Å² and 63 atoms; the film is strained by −1.0% and −1.0% in the plane and +1.3% along its normal", "values": {"work_of_separation_J_per_m2": 6.86, "shortest_distance_across_A": 2.36, "contact_potential_eV": -1.31}, "standard_errors": {}, "definitions": {"work_of_separation_J_per_m2": "The energy to part the interface into two relaxed slabs, with the film still strained.", "shortest_distance_across_A": "The shortest distance between an atom of the substrate and one of the film.", "contact_potential_eV": "The film's work function less the substrate's, on the bare faces that join."}, "search": ["the learned potential PET-MAD, with D3's dispersion, relaxed 32 placings of 4 pairs of endings, and has a work of separation of 7.56 J/m² for this one", "ZrB₁₂ ends, before relaxing and in one cell of its face, in B₆, B₃ at 1.4 Å, Zr at 2.1 Å, B₃ at 2.8 Å", "Mo₂GaC ends, before relaxing and in one cell of its face, in Mo, C at 1.2 Å, Mo at 2.3 Å"], "other_endings": [], "bonding": "shortest distance across 2.36 Å (Mo–B, the film's atom first); contacts within 1.17 times their covalent radii and 0.7 Å of both atoms' shortest: Mo–B 76.2 per nm² at 2.36–2.46 Å", "structure": {"cell_A": [[5.224, 0.0, 0.0], [-2.612, 4.524, 0.0], [0.0, 0.0, 38.4]], "symbols": "B B B Zr B B B B B B B B B B B B Zr B B B B B B B B B B B B Zr B B B B B B B B B Ga Mo C Mo Ga Mo C Mo Ga Mo C Mo Ga Mo C Mo Ga Mo C Mo Ga Mo C Mo", "substrate_atoms": 39, "positions_from_the_learned_potential_A": [[1.81, 1.98, 7.1], [2.62, 0.59, 7.1], [3.42, 1.98, 7.09], [5.22, 0.01, 7.89], [0.87, 2.52, 8.34], [-0.0, 4.02, 8.34], [-0.87, 2.52, 8.34], [3.45, 3.02, 9.8], [1.77, 3.02, 9.8], [4.34, 1.48, 9.8], [3.5, 0.02, 9.8], [0.88, 1.48, 9.8], [1.72, 0.02, 9.8], [-0.89, 3.53, 11.25], [-0.0, 1.99, 11.25], [0.89, 3.53, 11.25], [2.61, 1.51, 11.93], [-1.73, 4.01, 12.61], [-0.0, 1.02, 12.61], [1.73, 4.01, 12.61], [3.45, -0.0, 14.06], [1.77, -0.0, 14.06], [1.73, 2.99, 14.06], [0.89, 1.54, 14.06], [-1.73, 2.99, 14.06], [-0.89, 1.54, 14.06], [4.34, 0.52, 15.51], [2.6, 3.5, 15.51], [0.89, 0.51, 15.51], [0.01, 3.01, 16.04], [3.51, 1.0, 16.89], [2.6, 2.54, 16.89], [1.72, 0.98, 16.88], [0.87, 1.49, 18.39], [4.35, 1.49, 18.4], [1.71, 0.01, 18.41], [3.46, 3.03, 18.39], [3.49, 0.01, 18.39], [1.75, 3.03, 18.4], [-1.74, 3.02, 31.31], [5.22, 0.0, 29.2], [1.73, 0.0, 28.02], [3.48, 3.02, 26.82], [2.6, 4.52, 24.7], [3.48, 3.01, 22.57], [-0.88, 4.51, 21.38], [5.22, 0.0, 20.04], [3.49, 0.0, 31.31], [2.61, 1.51, 29.2], [4.34, 1.51, 28.02], [0.86, 4.52, 26.82], [2.6, 1.51, 24.7], [3.48, 0.0, 22.57], [-0.86, 1.51, 21.38], [2.61, 1.52, 20.09], [0.87, 1.51, 31.31], [-0.01, 3.02, 29.2], [1.73, 3.02, 28.02], [0.86, 1.51, 26.82], [-0.01, 3.01, 24.7], [0.87, 1.51, 22.57], [1.72, 3.03, 21.38], [-0.01, 3.03, 20.06]], "relaxed_positions_A": [[1.81, 1.98, 7.1], [2.62, 0.59, 7.1], [3.42, 1.98, 7.09], [5.22, 0.01, 7.89], [0.87, 2.52, 8.34], [-0.0, 4.02, 8.34], [-0.87, 2.52, 8.34], [3.45, 3.02, 9.8], [1.77, 3.02, 9.8], [4.34, 1.48, 9.8], [3.5, 0.02, 9.8], [0.88, 1.48, 9.8], [1.72, 0.02, 9.8], [-0.89, 3.53, 11.25], [-0.0, 1.99, 11.25], [0.89, 3.53, 11.25], [2.61, 1.51, 11.93], [-1.73, 4.01, 12.61], [0.0, 1.02, 12.61], [1.73, 4.01, 12.61], [3.45, 0.0, 14.06], [1.77, 0.0, 14.06], [1.73, 2.99, 14.06], [0.89, 1.54, 14.06], [-1.73, 2.99, 14.06], [-0.89, 1.54, 14.06], [4.34, 0.53, 15.51], [2.59, 3.5, 15.51], [0.89, 0.5, 15.51], [0.03, 3.0, 16.17], [3.51, 1.01, 16.89], [2.58, 2.55, 16.88], [1.72, 0.98, 16.88], [0.86, 1.49, 18.38], [4.35, 1.49, 18.42], [1.71, 0.01, 18.42], [3.46, 3.03, 18.38], [3.49, 0.01, 18.38], [1.75, 3.04, 18.41], [-1.73, 3.04, 31.32], [5.22, 0.02, 29.21], [1.74, 0.02, 28.03], [3.48, 3.03, 26.83], [2.61, 4.54, 24.72], [3.48, 3.03, 22.6], [-0.87, 4.53, 21.38], [5.21, 0.01, 20.04], [3.49, 0.02, 31.32], [2.61, 1.53, 29.21], [4.35, 1.52, 28.03], [0.87, 4.54, 26.83], [2.61, 1.52, 24.72], [3.49, 0.02, 22.6], [-0.87, 1.52, 21.39], [2.61, 1.52, 20.1], [0.88, 1.53, 31.32], [0.0, 3.03, 29.21], [1.74, 3.03, 28.03], [0.87, 1.52, 26.83], [-0.0, 3.03, 24.72], [0.87, 1.51, 22.61], [1.73, 3.02, 21.39], [-0.01, 3.02, 20.09]], "largest_force_eV_per_A": 0.076}, "run_times": ["structure search with the learned potential PET-MAD and D3 (63 atoms): 200 s on 16 vCPUs (AMD EPYC).", "r²SCAN+rVV10 relaxation of a slab in our DFT code, 3 runs (24 to 63 atoms): 52 to 133 s each on 16 vCPUs (Intel Xeon).", "r²SCAN+rVV10 single point of a slab in our DFT code, 3 runs (24 to 63 atoms): 36 to 163 s each on 16 vCPUs (Intel Xeon)."]}